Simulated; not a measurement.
{"formula": "Tl4CdU3O12", "space_group": "Im-3m", "property": "orbital make-up of the electronic states", "method": {"name": "r²SCAN, with Löwdin's projections of the states", "program": "our DFT code", "known_error": "In our tests on 61 crystals, our DFT code and VASP agreed within 0.05 eV on a centre and 1 point on a share nine times in ten, but another choice of orbitals often changes a share by 10 to 60% of itself, and typically moves a centre by 0.1 eV, or by 0.3 for an early metal's d and 0.7 for a metal's p."}, "notes": ["Our DFT code projects the states on free atoms' orbitals, made orthogonal by Löwdin's method, and our own script averages over energy, so counts and shares are approximate.", "A shell's centre is the mean energy of the middle 80% of its filled states, over all its element's atoms, and its marks are the means around their 10% and 90% points. Its count includes its share of the bonds, so a formally empty shell has one too.", "What a shell has below the lowest energy that is counted, as in the 2s bands of N, O and F, is left out, so its count can be short.", "In our tests against measurement (in arXiv:1505.05245 and arXiv:2007.11150), r²SCAN put the d states of Zn and Cd 1.6 to 3.2 eV too high.", "Energies are from the valence-band top, and states are counted down to −12 eV, or −17 for Tl 6s and Cd 4d. A shell may have gaps between its marks, so its centre is a mean and needn't be a level. Weight in a distant band can pull a mark far out, and the centre too.", "In reality the 5f states of U are much changed by spin–orbit coupling and by correlation, which are left out, so their figures are only a rough guide.", "The shares of the highest filled and the lowest empty state are means over any states that are degenerate with them. Those within 0.3 eV can differ, since a flatter band nearby can outweigh that state.", "The rest of the states lies in shells that aren't named, such as most elements' outer s, or in no orbital, as between the atoms. Most metals' empty p shells aren't projected on, so their neighbours' counts and shares take in part of that weight.", "The d shell of U is wide enough to take in part of the neighbours' states, so its weight in the filled states can be too high.", "These states are calculated without spin–orbit coupling, which would split Tl 6p.", "The remaining notes are on the crystal's structure and ground state.", "Where empty 5f levels set the gap, that in r²SCAN can be far narrower than a hybrid functional's, and we haven't tested it against measurement.", "With spin–orbit coupling a gap in r²SCAN is usually too narrow, so it needn't be nearer the real one than the gap without."], "structure": {"cell": {"a": 8.638}, "sites": [["Tl", "8c", 0.25, 0.25, 0.25], ["Cd", "2a", 0, 0, 0], ["U", "6b", 0, 0.5, 0.5], ["O", "12d", 0.25, 0, 0.5], ["O", "12e", 0.2733, 0, 0]], "relaxed_in": "r²SCAN", "starting_structure": "a calculated one from the Alexandria database"}, "values": {"filled_shells": {"Tl 6s": {"electrons_per_atom": 1.8, "centre_eV": -2.73, "lower_mark_eV": -5.1, "upper_mark_eV": -0.5}, "Tl 6p": {"electrons_per_atom": 0.5, "centre_eV": -2.98, "lower_mark_eV": -4.7, "upper_mark_eV": -1.0}, "Cd 4d": {"electrons_per_atom": 9.9, "centre_eV": -6.95, "lower_mark_eV": -7.1, "upper_mark_eV": -6.0}, "U 6d": {"electrons_per_atom": 1.8, "centre_eV": -3.8, "lower_mark_eV": -5.1, "upper_mark_eV": -2.1}, "U 5f": {"electrons_per_atom": 2.5, "centre_eV": -2.14, "lower_mark_eV": -3.5, "upper_mark_eV": -0.8}, "O 2p": {"electrons_per_atom": 4.6, "centre_eV": -2.31, "lower_mark_eV": -4.3, "upper_mark_eV": -0.8}}, "shares_within_0.3_eV_of_the_valence_band_top_percent": {"O 2p": 57, "Tl 6s": 30, "U 5f": 7, "Tl 6p": 1, "the rest": 4}, "shares_within_0.3_eV_of_the_conduction_band_bottom_percent": {"U 5f": 97, "Tl 6p": 1, "Tl 6s": 1}, "shares_of_the_highest_filled_state_percent": {"O 2p": 56, "Tl 6s": 31, "U 5f": 9, "the rest": 3}, "shares_of_the_lowest_empty_state_percent": {"U 5f": 97, "Tl 6p": 3}}, "ground_state": {"method": "r²SCAN", "program": "our DFT code", "energy_above_hull_meV_per_atom": 0, "magnetic_order": "none"}, "run_times": {"this_property": ["Our DFT code, r²SCAN single point with density of states (20 atoms, 4×4×4 k-mesh, 9×9×9 k-mesh for the density of states): 25 s on 16 vCPUs (Intel Xeon)."]}}